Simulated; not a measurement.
{"fragment": "cyclo[CH2CH2CH2CH2CH2CH2CHCH]", "formula": "C8H14", "face": "Rh(100)", "about": "Part of a network of reactions for the thermal atomic layer deposition of Rh on itself. The slab was cut from the crystal at rev-vdW-DF2's lattice (a = 3.811 Å), and is 7.6 Å thick, with its lowest 60% of atoms held. In rev-vdW-DF2 its surface energy is 14% above that of the lowest face that was tried, (111). In rev-vdW-DF2's tests of this slab with Cl, CO and an adatom, a finer k-mesh than the energies' moved an energy of adsorption by up to 0.01 eV (0.6%), a wider cell (where the site was the same) by 0.007 eV (0.4%), and more held layers by 0.02 eV (1.1%), where the percentages are of those energies' mean size.", "method": "Plane-wave PAW DFT. rev-vdW-DF2 made the structures and vibrations, from starts that learned potentials proposed, and r²SCAN+rVV10, optB88-vdW and RPBE are single points on those structures. optB88-vdW is close kin to rev-vdW-DF2, so their agreement shows little, and RPBE has no dispersion, so it binds large fragments too weakly. A star marks what is adsorbed. Each fragment is alone in its cell on a clean face, where a film that grows is crowded and rough. Energies are electronic, with no zero-point energy unless they say so. The slab is Rh80, with its lowest 48 atoms held, in a cell of 1.16 nm² by 27.5 Å, with a dipole correction. Its k-mesh is 2×2 shifted for structures and 3×3 for energies, which are extrapolated from a Gaussian smearing of 0.2 eV. Each energy had a search for lower electronic states. rev-vdW-DF2's also tested for a magnet, and the other methods have spin only where it found one. Free molecules and solids were relaxed in rev-vdW-DF2 too, in cells and meshes of their own, and each method has one cutoff for them and the slab. Atoms count as bonded within 1.22 times the sum of their covalent radii plus 0.1 Å, and hollows of different stacking aren't told apart. Wavenumbers are with the slab held still, so by the reduced mass the stretch of a bond to one of its atoms is too low, by up to about half where that atom is much the lighter.", "search": "The learned potential PET-MAD relaxed 112 starts, which were made by docking it at random sites. It then tried 96 changes to the lowest. Another learned potential relaxed 144 more starts. DFT relaxed 5 of the proposed structures.", "known_errors": ["Against 9 binding energies of H, O and small molecules on Ru, Rh and Ir, derived from measurements, the mean absolute error was 0.33 eV (29% of the mean size) in rev-vdW-DF2, 0.49 (43%) in r²SCAN+rVV10, 0.33 (29%) in optB88-vdW and 0.29 (25%) in RPBE. In rev-vdW-DF2, all of them were too strong. RPBE's error is mostly that of NH₃ and two alkanes, which it binds too weakly or not at all. In rev-vdW-DF2, 7 differences between them of over 0.2 eV (0.61 on average) were 25% off, and 100% had the right sign. So rev-vdW-DF2 missed our pass mark (0.2 eV and 25%, with differences under 50% off and 85% right in sign). Trends between faces are barely tested. No measured case had a halogen, a precursor or a large ligand, or was on Mo or a compound.", "A random 75 early fragments were searched again, about three times as hard and from another seed. In rev-vdW-DF2 that found a state over 0.1 eV lower (3% of a mean formation energy) in 6 of them, by at most 0.8 eV. The larger ones among them had had about 50 to 65 starts on PET-MAD, where later ones have 112."], "adsorption_energy_eV": {"reaction": "cyclo[CH2CH2CH2CH2CH2CH2CHCH](g) → cyclo[CH2CH2CH2CH2CH2CH2CHCH]*", "rev-vdW-DF2": -1.87, "r²SCAN+rVV10": -2.27, "optB88-vdW": -1.83, "RPBE": -0.37, "range": "1.90 eV, 120% of their mean size (0.44 eV without RPBE)", "signs": "agree"}, "formation_energy_eV": {"reaction": "8 CH4(g) → cyclo[CH2CH2CH2CH2CH2CH2CHCH]* + 9 H2(g)", "rev-vdW-DF2": 4.99, "r²SCAN+rVV10": 5.47, "optB88-vdW": 5.0, "RPBE": 7.7, "range": "2.71 eV, 47% of their mean size (0.48 eV without RPBE)", "signs": "agree"}, "desorption": {"about": "Whole, by detailed balance with an ideal gas, assuming that every collision sticks with no barrier, on 15 sites a nm². It may react sooner. The adsorbate's atoms vibrate harmonically on a rigid slab, with imaginary modes and those under 50 cm⁻¹ raised to that, which understates the entropy of what is loosely bound.", "°C": [200, 300, 400], "rev-vdW-DF2_zero_point_change_on_adsorbing_eV": -0.07, "free_energy_of_adsorption_at_10_Pa_eV": {"rev-vdW-DF2": [-0.56, -0.28, 0.0], "r²SCAN+rVV10": [-0.96, -0.68, -0.4], "optB88-vdW": [-0.52, -0.24, 0.04]}, "log10_rate_constant_per_s": {"rev-vdW-DF2": [-2.1, 1.4, 3.8], "r²SCAN+rVV10": [-6.3, -2.1, 0.8], "optB88-vdW": [-1.7, 1.7, 4.1], "range": [4.6, 3.8, 3.3]}, "unbound_at_this_structure_or_too_weakly_bound_for_a_rate_in": ["RPBE"]}, "in_rev-vdW-DF2": {"bonded": "C to 2 Rh (×2); H to 1 Rh (×2)", "bonds_to_the_slab_Å": {"C1–Rh(s)": [2.14, 2.46], "H2–Rh(s)": [1.96], "C3–Rh(s)": [2.15, 2.5], "H4–Rh(s)": [2.01]}, "own_bonds_Å": {"C1–H2": 1.15, "C1–C3": 1.45, "C3–C5": 1.51, "C5–C8": 1.54, "C8–C11": 1.53, "C11–C14": 1.54, "C14–C17": 1.53, "C1–C20": 1.51, "C17–C20": 1.54}, "bader_charge_e": -0.1, "bader_charges_e": {"C1": -0.14, "C3": -0.14, "C5": 0.04, "C8": 0.05, "C11": 0.04, "C14": 0.04, "C17": 0.05, "C20": 0.05}, "work_function_eV": {"clean": 5.37, "with_it": 4.5}, "d_band_centre_of_the_bonded_atoms_when_clean_eV": -1.69, "largest_move_of_a_slab_atom_Å": 0.13, "wavenumbers_cm-1": "32 47 58 125 140 155 197 227 252 287 346 394 440 481 503 560 724 745 782 820 849 860 924 938 962 996 1008 1036 1045 1060 1083 1137 1141 1155 1202 1208 1214 1236 1259 1284 1295 1323 1325 1333 1342 1348 1396 1420 1429 1431 1442 1445 2409 2511 2853 2857 2910 2916 2920 2923 2939 2951 2957 2959 2971 2973", "poses_and_their_eV_above_it_on_the_structures_mesh": [["C to 2 Rh (×2); H to 1 Rh (×2)", 0.0], ["C to 1 Rh (×2)", 0.12], ["C to 1 Rh (×2)", 0.15], ["C to 1 Rh; H to 1 Rh (×2); C to 2 Rh", 0.2]], "structure_Å": "C1 0.00 0.00 1.91; H2 0.46 -1.05 1.84; C3 1.02 1.02 1.94; H4 2.07 0.60 1.89; C5 0.96 2.24 2.85; H6 -0.07 2.64 2.88; H7 1.58 3.03 2.39; C8 1.48 1.99 4.28; H9 2.47 1.52 4.22; H10 1.63 2.98 4.74; C11 0.58 1.16 5.20; H12 -0.43 1.62 5.25; H13 0.99 1.25 6.22; C14 0.45 -0.34 4.86; H15 0.53 -0.94 5.78; H16 1.32 -0.65 4.24; C17 -0.85 -0.75 4.16; H18 -1.70 -0.62 4.85; H19 -0.81 -1.83 3.93; C20 -1.17 0.02 2.87; H21 -1.46 1.06 3.09; H22 -2.06 -0.44 2.38; Rh(s) -0.11 -1.60 0.05; Rh(s) -0.12 1.17 0.13; Rh(s) 2.64 1.15 0.04"}, "run_times": ["a search for a fragment's poses with the learned potential PET-MAD (102 atoms): 913 s on 16 vCPUs (AMD EPYC).", "relaxations with a learned potential, and not DFT (102 atoms): 40 s on one shared H100.", "rev-vdW-DF2 relaxation of a slab, 6 runs (80 to 102 atoms): 67 to 1,011 s each on 16 vCPUs (AMD EPYC, Intel Xeon).", "rev-vdW-DF2 single point on a slab, with a search for lower electronic states, 3 runs (80 to 102 atoms): 27 to 973 s each on 16 vCPUs (AMD EPYC, Intel Xeon).", "r²SCAN+rVV10 single point on a slab, with a search for lower electronic states, 2 runs (80 to 102 atoms): 194 to 342 s each on 16 vCPUs (AMD EPYC).", "optB88-vdW single point on a slab, with a search for lower electronic states, 2 runs (80 to 102 atoms): 53 to 69 s each on 16 vCPUs (AMD EPYC).", "RPBE single point on a slab, with a search for lower electronic states, 2 runs (80 to 102 atoms): 59 to 149 s each on 16 vCPUs (AMD EPYC, Intel Xeon).", "rev-vdW-DF2 force constants of an adsorbate by finite differences in the DFT code, 4 runs (102 atoms): 1,343 to 2,142 s each on 16 vCPUs (Intel Xeon)."]}